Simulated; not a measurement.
{"formula": "CaGe2F6", "space_group": "C2/c", "property": "band gap under pressure", "method": {"name": "r²SCAN, from cells of slightly less and more volume with the shape and atoms relaxed, at 0 K", "program": "dft", "known_error": "In our tests of r²SCAN on nine mostly stiff crystals without moments, the gap's dE/d ln V was on average 1.0 eV from the measured one and its dE/dP 7 meV per GPa, though a soft crystal's error per GPa can be many times that."}, "notes": ["The remaining notes are on the crystal's structure and ground state.", "The gap of a halide in r²SCAN is typically 25 to 35% too narrow, by our tests."], "caution": "Some of these results are doubtful; see the notes after them.", "structure": {"cell": {"a": 11.062, "b": 8.427, "c": 8.383, "beta": 113.55}, "sites": [["Ca", "4e", 0, 0.236, 0.25], ["Ge", "8f", 0.3259, 0.3306, 0.232], ["F", "8f", 0.1204, -0.0384, 0.7029], ["F", "8f", 0.1589, 0.3834, 0.2176], ["F", "8f", 0.1229, 0.2279, 0.5378]], "relaxed_in": "r²SCAN", "starting_structure": "a calculated one from the Alexandria database"}, "values": {"gap_slope_with_pressure_meV_per_GPa": -238, "gap_slope_with_log_volume_eV": 0.88, "least_direct_gap_slope_with_log_volume_eV": null, "hydrostatic_bulk_modulus_GPa": 3.7}, "ground_state": {"method": "r²SCAN", "program": "dft", "energy_above_hull_meV_per_atom": 62, "band_gap_eV": 4.74, "magnetic_order": "none"}, "notes_on_the_results": {"notes": ["With 2% less and more volume (steps of 0.02 in ln V), and the shape and atoms relaxed, the pressure changes by +0.08 and −0.07 GPa, which is a bulk modulus of 3.7 GPa. Each 1% of volume changes a by 0.26%, b by 0.10% and c by 0.82%, and the angles too.", "The r²SCAN gap changes by −16 meV when squeezed and by +19 meV when stretched, so dE/d ln V is 0.88 eV and dE/dP is −238.4 meV per GPa.", "The least direct gap changes by −101 meV when squeezed and by +88 meV when stretched. Those make no single slope. The squeezed side alone gives a dE/d ln V of 5.06 eV and the stretched side 4.41, and neither counts as a result.", "A slope of under 1 eV in the volume is within the method's error, so even its sign is unsure.", "The remaining notes are on the crystal's structure and ground state.", "The crystal's relaxation moved far from the starting structure.", "Another structure of this formula, one built by analogy in space group P-1, lies 27 meV per atom below the crystal."]}, "run_times": {"this_property": ["r²SCAN relaxation in a fixed cell, 9 runs (18 atoms, 120 k-points): from 13 s (2 steps) to 26 s (6 steps) on 16 vCPUs (AMD EPYC), summing to 2.9 min.", "r²SCAN single point with band energies, 3 runs (18 atoms, 36 k-points): from 9 s (bands at 40 k-points) to 11 s (bands at 41 k-points) on 16 vCPUs (AMD EPYC), summing to 30 s.", "Together these used 54 vCPU-minutes."]}}